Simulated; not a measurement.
{"series": "dissociative adsorption, as the cover of the other sites changes (reaction: H₂Se(g) → SeH* + H*; crystal: Ge; face: (001)-2×1; at the two atoms of one dimer (bare Ge and bare Ge))", "what_changes": "the cover of the other sites", "about": "These values are gathered from the members' own records, and the series may have further members that aren't given here. A pair of members is compared in the methods that have both. The methods disagree on it if two put it in opposite orders, each by more than any stated margin, and it's otherwise too close to tell if one is within that margin. Signs are counted likewise. A percentage is null where the mean size is within the margin. Agreement between methods doesn't show that they're right.", "quantities": [{"quantity": "the barrier from the lowest earlier minimum on the surface to the saddle, in eV", "methods_and_checks": [{"for": ["H"], "about": "Plane-wave PAW DFT on slabs in the DFT code, with no zero-point terms. A learned potential proposed the structures, r²SCAN+rVV10 converged them, and any other method is a single point on those. This sort of step missed our check against measurements. Against 3 measured activation energies of hydrides' and HCl's sticking on Si(001) and Ge(001), with zero-point terms added and the lowest of our mechanisms for each, r²SCAN+rVV10 was off by 0.33 eV on average (98% of their mean size), and too low in each. On the same structures the error was 0.26 eV (77%) in HSE06-D3(BJ), 0.21 eV (62%) in rev-vdW-DF2, 0.19 eV (57%) in RPBE. An apparent activation energy of sticking is only a rough measure of the saddle's energy from the gas. RPBE has no dispersion term, so can put a state that dispersion binds, as it does a large adsorbed molecule, far too high. The methods' agreement is therefore also counted without it. A value “on a cluster” is a hybrid's on the slab, corrected to the named method on a cluster that is cut from it, and so isn't independent of that hybrid's."}, {"for": ["none"], "about": "Plane-wave PAW DFT on slabs in the DFT code, with no zero-point terms. A learned potential proposed the structures, r²SCAN+rVV10 converged them, and any other method is a single point on those. This sort of step missed our check against measurements. Against 3 measured activation energies of hydrides' and HCl's sticking on Si(001) and Ge(001), with zero-point terms added and the lowest of our mechanisms for each, r²SCAN+rVV10 was off by 0.33 eV on average (98% of their mean size), and too low in each. On the same structures the error was 0.26 eV (77%) in HSE06-D3(BJ), 0.21 eV (62%) in rev-vdW-DF2, 0.19 eV (57%) in RPBE. An apparent activation energy of sticking is only a rough measure of the saddle's energy from the gas. RPBE has no dispersion term, so can put a state that dispersion binds, as it does a large adsorbed molecule, far too high. The methods' agreement is therefore also counted without it."}], "members": [{"member": "H", "r²SCAN+rVV10": 0.09, "HSE06-D3(BJ)": 0.12, "rev-vdW-DF2": 0.13, "RPBE": 0.15, "ωB97M-V on a cluster": 0.31}, {"member": "none", "r²SCAN+rVV10": 0.19, "HSE06-D3(BJ)": 0.26, "rev-vdW-DF2": 0.24, "RPBE": 0.23}], "agreement": {"margin": 0.03, "all methods but RPBE and ωB97M-V on a cluster": {"on_each_member's_sign": {"agree": 2, "disagree": 0}, "on_each_pair's_order": {"agree": 1, "disagree": 0}}, "all methods": {"on_each_member's_sign": {"agree": 2, "disagree": 0}, "on_each_pair's_order": {"agree": 1, "disagree": 0}}, "HSE06-D3(BJ) against r²SCAN+rVV10": {"on_each_member's_sign": {"agree": 2, "disagree": 0}, "on_each_pair's_order": {"agree": 1, "disagree": 0}, "mean_difference": 0.05, "mean_absolute_difference_as_percent_of_the_mean_size": 35.7, "mean_absolute_difference_in_changes_between_members_as_percent_of_their_mean_size": 40.0}, "rev-vdW-DF2 against r²SCAN+rVV10": {"on_each_member's_sign": {"agree": 2, "disagree": 0}, "on_each_pair's_order": {"agree": 1, "disagree": 0}, "mean_difference": 0.045, "mean_absolute_difference_as_percent_of_the_mean_size": 32.1, "mean_absolute_difference_in_changes_between_members_as_percent_of_their_mean_size": 10.0}, "RPBE against r²SCAN+rVV10": {"on_each_member's_sign": {"agree": 2, "disagree": 0}, "on_each_pair's_order": {"agree": 1, "disagree": 0}, "mean_difference": 0.05, "mean_absolute_difference_as_percent_of_the_mean_size": 35.7, "mean_absolute_difference_in_changes_between_members_as_percent_of_their_mean_size": 20.0}}}, {"quantity": "the largest rise on the whole way from the reactants to the products, any desorption included, in eV", "methods_and_checks": [{"for": ["H"], "about": "Plane-wave PAW DFT on slabs in the DFT code, with no zero-point terms. A learned potential proposed the structures, r²SCAN+rVV10 converged them, and any other method is a single point on those. This sort of step missed our check against measurements. Against 3 measured activation energies of hydrides' and HCl's sticking on Si(001) and Ge(001), with zero-point terms added and the lowest of our mechanisms for each, r²SCAN+rVV10 was off by 0.33 eV on average (98% of their mean size), and too low in each. On the same structures the error was 0.26 eV (77%) in HSE06-D3(BJ), 0.21 eV (62%) in rev-vdW-DF2, 0.19 eV (57%) in RPBE. An apparent activation energy of sticking is only a rough measure of the saddle's energy from the gas. RPBE has no dispersion term, so can put a state that dispersion binds, as it does a large adsorbed molecule, far too high. The methods' agreement is therefore also counted without it. A value “on a cluster” is a hybrid's on the slab, corrected to the named method on a cluster that is cut from it, and so isn't independent of that hybrid's."}, {"for": ["none"], "about": "Plane-wave PAW DFT on slabs in the DFT code, with no zero-point terms. A learned potential proposed the structures, r²SCAN+rVV10 converged them, and any other method is a single point on those. This sort of step missed our check against measurements. Against 3 measured activation energies of hydrides' and HCl's sticking on Si(001) and Ge(001), with zero-point terms added and the lowest of our mechanisms for each, r²SCAN+rVV10 was off by 0.33 eV on average (98% of their mean size), and too low in each. On the same structures the error was 0.26 eV (77%) in HSE06-D3(BJ), 0.21 eV (62%) in rev-vdW-DF2, 0.19 eV (57%) in RPBE. An apparent activation energy of sticking is only a rough measure of the saddle's energy from the gas. RPBE has no dispersion term, so can put a state that dispersion binds, as it does a large adsorbed molecule, far too high. The methods' agreement is therefore also counted without it."}], "members": [{"member": "H", "r²SCAN+rVV10": 0.09, "HSE06-D3(BJ)": 0.12, "rev-vdW-DF2": 0.13, "RPBE": 0.15, "ωB97M-V on a cluster": 0.31}, {"member": "none", "r²SCAN+rVV10": 0.19, "HSE06-D3(BJ)": 0.26, "rev-vdW-DF2": 0.24, "RPBE": 0.23}], "agreement": {"margin": 0.03, "all methods but RPBE and ωB97M-V on a cluster": {"on_each_member's_sign": {"agree": 2, "disagree": 0}, "on_each_pair's_order": {"agree": 1, "disagree": 0}}, "all methods": {"on_each_member's_sign": {"agree": 2, "disagree": 0}, "on_each_pair's_order": {"agree": 1, "disagree": 0}}, "HSE06-D3(BJ) against r²SCAN+rVV10": {"on_each_member's_sign": {"agree": 2, "disagree": 0}, "on_each_pair's_order": {"agree": 1, "disagree": 0}, "mean_difference": 0.05, "mean_absolute_difference_as_percent_of_the_mean_size": 35.7, "mean_absolute_difference_in_changes_between_members_as_percent_of_their_mean_size": 40.0}, "rev-vdW-DF2 against r²SCAN+rVV10": {"on_each_member's_sign": {"agree": 2, "disagree": 0}, "on_each_pair's_order": {"agree": 1, "disagree": 0}, "mean_difference": 0.045, "mean_absolute_difference_as_percent_of_the_mean_size": 32.1, "mean_absolute_difference_in_changes_between_members_as_percent_of_their_mean_size": 10.0}, "RPBE against r²SCAN+rVV10": {"on_each_member's_sign": {"agree": 2, "disagree": 0}, "on_each_pair's_order": {"agree": 1, "disagree": 0}, "mean_difference": 0.05, "mean_absolute_difference_as_percent_of_the_mean_size": 35.7, "mean_absolute_difference_in_changes_between_members_as_percent_of_their_mean_size": 20.0}}}, {"quantity": "the saddle's energy from the gas, in eV", "methods_and_checks": [{"for": ["H"], "about": "Plane-wave PAW DFT on slabs in the DFT code, with no zero-point terms. A learned potential proposed the structures, r²SCAN+rVV10 converged them, and any other method is a single point on those. This sort of step missed our check against measurements. Against 3 measured activation energies of hydrides' and HCl's sticking on Si(001) and Ge(001), with zero-point terms added and the lowest of our mechanisms for each, r²SCAN+rVV10 was off by 0.33 eV on average (98% of their mean size), and too low in each. On the same structures the error was 0.26 eV (77%) in HSE06-D3(BJ), 0.21 eV (62%) in rev-vdW-DF2, 0.19 eV (57%) in RPBE. An apparent activation energy of sticking is only a rough measure of the saddle's energy from the gas. RPBE has no dispersion term, so can put a state that dispersion binds, as it does a large adsorbed molecule, far too high. The methods' agreement is therefore also counted without it. A value “on a cluster” is a hybrid's on the slab, corrected to the named method on a cluster that is cut from it, and so isn't independent of that hybrid's."}, {"for": ["none"], "about": "Plane-wave PAW DFT on slabs in the DFT code, with no zero-point terms. A learned potential proposed the structures, r²SCAN+rVV10 converged them, and any other method is a single point on those. This sort of step missed our check against measurements. Against 3 measured activation energies of hydrides' and HCl's sticking on Si(001) and Ge(001), with zero-point terms added and the lowest of our mechanisms for each, r²SCAN+rVV10 was off by 0.33 eV on average (98% of their mean size), and too low in each. On the same structures the error was 0.26 eV (77%) in HSE06-D3(BJ), 0.21 eV (62%) in rev-vdW-DF2, 0.19 eV (57%) in RPBE. An apparent activation energy of sticking is only a rough measure of the saddle's energy from the gas. RPBE has no dispersion term, so can put a state that dispersion binds, as it does a large adsorbed molecule, far too high. The methods' agreement is therefore also counted without it."}], "members": [{"member": "H", "r²SCAN+rVV10": -0.64, "HSE06-D3(BJ)": -0.69, "rev-vdW-DF2": -0.51, "RPBE": -0.12, "ωB97M-V on a cluster": -0.45}, {"member": "none", "r²SCAN+rVV10": -0.68, "HSE06-D3(BJ)": -0.69, "rev-vdW-DF2": -0.5, "RPBE": -0.08}], "agreement": {"margin": 0.03, "all methods but RPBE and ωB97M-V on a cluster": {"on_each_member's_sign": {"agree": 2, "disagree": 0}, "on_each_pair's_order": {"agree": 0, "disagree": 0, "too_close_to_tell": 1}}, "all methods": {"on_each_member's_sign": {"agree": 2, "disagree": 0}, "on_each_pair's_order": {"agree": 0, "disagree": 1}}, "HSE06-D3(BJ) against r²SCAN+rVV10": {"on_each_member's_sign": {"agree": 2, "disagree": 0}, "on_each_pair's_order": {"agree": 0, "disagree": 0, "too_close_to_tell": 1}, "mean_difference": -0.03, "mean_absolute_difference_as_percent_of_the_mean_size": 4.5, "mean_absolute_difference_in_changes_between_members_as_percent_of_their_mean_size": 100.0}, "rev-vdW-DF2 against r²SCAN+rVV10": {"on_each_member's_sign": {"agree": 2, "disagree": 0}, "on_each_pair's_order": {"agree": 0, "disagree": 0, "too_close_to_tell": 1}, "mean_difference": 0.155, "mean_absolute_difference_as_percent_of_the_mean_size": 23.5, "mean_absolute_difference_in_changes_between_members_as_percent_of_their_mean_size": 125.0}, "RPBE against r²SCAN+rVV10": {"on_each_member's_sign": {"agree": 2, "disagree": 0}, "on_each_pair's_order": {"agree": 0, "disagree": 1}, "mean_difference": 0.56, "mean_absolute_difference_as_percent_of_the_mean_size": 84.8, "mean_absolute_difference_in_changes_between_members_as_percent_of_their_mean_size": 200.0}}}, {"quantity": "the adsorption energy, in eV", "methods_and_checks": [{"for": ["H"], "about": "Plane-wave PAW DFT on slabs in the DFT code, with no zero-point terms. A learned potential proposed the structures, r²SCAN+rVV10 converged them, and any other method is a single point on those. This sort of step missed our check against measurements. Against 3 measured activation energies of hydrides' and HCl's sticking on Si(001) and Ge(001), with zero-point terms added and the lowest of our mechanisms for each, r²SCAN+rVV10 was off by 0.33 eV on average (98% of their mean size), and too low in each. On the same structures the error was 0.26 eV (77%) in HSE06-D3(BJ), 0.21 eV (62%) in rev-vdW-DF2, 0.19 eV (57%) in RPBE. An apparent activation energy of sticking is only a rough measure of the saddle's energy from the gas. RPBE has no dispersion term, so can put a state that dispersion binds, as it does a large adsorbed molecule, far too high. The methods' agreement is therefore also counted without it. A value “on a cluster” is a hybrid's on the slab, corrected to the named method on a cluster that is cut from it, and so isn't independent of that hybrid's."}, {"for": ["none"], "about": "Plane-wave PAW DFT on slabs in the DFT code, with no zero-point terms. A learned potential proposed the structures, r²SCAN+rVV10 converged them, and any other method is a single point on those. This sort of step missed our check against measurements. Against 3 measured activation energies of hydrides' and HCl's sticking on Si(001) and Ge(001), with zero-point terms added and the lowest of our mechanisms for each, r²SCAN+rVV10 was off by 0.33 eV on average (98% of their mean size), and too low in each. On the same structures the error was 0.26 eV (77%) in HSE06-D3(BJ), 0.21 eV (62%) in rev-vdW-DF2, 0.19 eV (57%) in RPBE. An apparent activation energy of sticking is only a rough measure of the saddle's energy from the gas. RPBE has no dispersion term, so can put a state that dispersion binds, as it does a large adsorbed molecule, far too high. The methods' agreement is therefore also counted without it."}], "members": [{"member": "H", "r²SCAN+rVV10": -0.72, "HSE06-D3(BJ)": -0.82, "rev-vdW-DF2": -0.65, "RPBE": -0.28, "ωB97M-V on a cluster": -0.76}, {"member": "none", "r²SCAN+rVV10": -0.87, "HSE06-D3(BJ)": -0.95, "rev-vdW-DF2": -0.74, "RPBE": -0.32}], "agreement": {"margin": 0.03, "all methods but RPBE and ωB97M-V on a cluster": {"on_each_member's_sign": {"agree": 2, "disagree": 0}, "on_each_pair's_order": {"agree": 1, "disagree": 0}}, "all methods": {"on_each_member's_sign": {"agree": 2, "disagree": 0}, "on_each_pair's_order": {"agree": 1, "disagree": 0}}, "HSE06-D3(BJ) against r²SCAN+rVV10": {"on_each_member's_sign": {"agree": 2, "disagree": 0}, "on_each_pair's_order": {"agree": 1, "disagree": 0}, "mean_difference": -0.09, "mean_absolute_difference_as_percent_of_the_mean_size": 11.3, "mean_absolute_difference_in_changes_between_members_as_percent_of_their_mean_size": 13.3}, "rev-vdW-DF2 against r²SCAN+rVV10": {"on_each_member's_sign": {"agree": 2, "disagree": 0}, "on_each_pair's_order": {"agree": 1, "disagree": 0}, "mean_difference": 0.1, "mean_absolute_difference_as_percent_of_the_mean_size": 12.6, "mean_absolute_difference_in_changes_between_members_as_percent_of_their_mean_size": 40.0}, "RPBE against r²SCAN+rVV10": {"on_each_member's_sign": {"agree": 2, "disagree": 0}, "on_each_pair's_order": {"agree": 1, "disagree": 0}, "mean_difference": 0.495, "mean_absolute_difference_as_percent_of_the_mean_size": 62.3, "mean_absolute_difference_in_changes_between_members_as_percent_of_their_mean_size": 73.3}}}, {"quantity": "the reaction energy, in eV", "methods_and_checks": [{"for": ["H"], "about": "Plane-wave PAW DFT on slabs in the DFT code, with no zero-point terms. A learned potential proposed the structures, r²SCAN+rVV10 converged them, and any other method is a single point on those. This sort of step missed our check against measurements. Against 3 measured activation energies of hydrides' and HCl's sticking on Si(001) and Ge(001), with zero-point terms added and the lowest of our mechanisms for each, r²SCAN+rVV10 was off by 0.33 eV on average (98% of their mean size), and too low in each. On the same structures the error was 0.26 eV (77%) in HSE06-D3(BJ), 0.21 eV (62%) in rev-vdW-DF2, 0.19 eV (57%) in RPBE. An apparent activation energy of sticking is only a rough measure of the saddle's energy from the gas. RPBE has no dispersion term, so can put a state that dispersion binds, as it does a large adsorbed molecule, far too high. The methods' agreement is therefore also counted without it. A value “on a cluster” is a hybrid's on the slab, corrected to the named method on a cluster that is cut from it, and so isn't independent of that hybrid's."}, {"for": ["none"], "about": "Plane-wave PAW DFT on slabs in the DFT code, with no zero-point terms. A learned potential proposed the structures, r²SCAN+rVV10 converged them, and any other method is a single point on those. This sort of step missed our check against measurements. Against 3 measured activation energies of hydrides' and HCl's sticking on Si(001) and Ge(001), with zero-point terms added and the lowest of our mechanisms for each, r²SCAN+rVV10 was off by 0.33 eV on average (98% of their mean size), and too low in each. On the same structures the error was 0.26 eV (77%) in HSE06-D3(BJ), 0.21 eV (62%) in rev-vdW-DF2, 0.19 eV (57%) in RPBE. An apparent activation energy of sticking is only a rough measure of the saddle's energy from the gas. RPBE has no dispersion term, so can put a state that dispersion binds, as it does a large adsorbed molecule, far too high. The methods' agreement is therefore also counted without it."}], "members": [{"member": "H", "r²SCAN+rVV10": -2.09, "HSE06-D3(BJ)": -2.15, "rev-vdW-DF2": -1.69, "RPBE": -1.36, "ωB97M-V on a cluster": -2.15}, {"member": "none", "r²SCAN+rVV10": -1.95, "HSE06-D3(BJ)": -1.98, "rev-vdW-DF2": -1.58, "RPBE": -1.2}], "agreement": {"margin": 0.03, "all methods but RPBE and ωB97M-V on a cluster": {"on_each_member's_sign": {"agree": 2, "disagree": 0}, "on_each_pair's_order": {"agree": 1, "disagree": 0}}, "all methods": {"on_each_member's_sign": {"agree": 2, "disagree": 0}, "on_each_pair's_order": {"agree": 1, "disagree": 0}}, "HSE06-D3(BJ) against r²SCAN+rVV10": {"on_each_member's_sign": {"agree": 2, "disagree": 0}, "on_each_pair's_order": {"agree": 1, "disagree": 0}, "mean_difference": -0.045, "mean_absolute_difference_as_percent_of_the_mean_size": 2.2, "mean_absolute_difference_in_changes_between_members_as_percent_of_their_mean_size": 21.4}, "rev-vdW-DF2 against r²SCAN+rVV10": {"on_each_member's_sign": {"agree": 2, "disagree": 0}, "on_each_pair's_order": {"agree": 1, "disagree": 0}, "mean_difference": 0.385, "mean_absolute_difference_as_percent_of_the_mean_size": 19.1, "mean_absolute_difference_in_changes_between_members_as_percent_of_their_mean_size": 21.4}, "RPBE against r²SCAN+rVV10": {"on_each_member's_sign": {"agree": 2, "disagree": 0}, "on_each_pair's_order": {"agree": 1, "disagree": 0}, "mean_difference": 0.74, "mean_absolute_difference_as_percent_of_the_mean_size": 36.6, "mean_absolute_difference_in_changes_between_members_as_percent_of_their_mean_size": 14.3}}}]}